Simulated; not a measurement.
{"formula": "MgIn2Te4", "space_group": "I-4", "property": "electric field gradients and quadrupole couplings", "method": {"name": "r²SCAN+rVV10", "program": "dft", "known_error": "In our tests on 74 crystals, 83 quadrupole couplings of various elements lay typically 10% from the measured ones, and within 25% four times in five, though small ones can be far off."}, "notes": ["The gradients are for atoms at rest. Vzz is the tensor's principal value of largest size. A coupling is the size of eQVzz/h, for the isotope's tabulated quadrupole moment Q (Stone, IAEA, INDC(NDS)-0833, 2021). A site's number counts its element's sites in the structure's order.", "Spin–orbit coupling is left out, which can move the gradients at and beside In and Te. In our tests it moved some heavy elements' by next to nothing, and Bi's in Bi₂Se₃ by over half.", "The remaining notes are on the crystal's structure and ground state.", "The gap in r²SCAN+rVV10 is typically 20 to 30% too narrow, by our tests.", "With spin–orbit coupling a gap in r²SCAN+rVV10 is usually too narrow, so it needn't be nearer the real one than the gap without."], "values": {"sites": {"Mg": {"Vzz_1e21_V_per_m2": -0.092, "asymmetry": 0.0, "isotope": "25Mg", "quadrupole_coupling_size_MHz": 0.445, "highest_NQR_line_MHz": 0.133}, "In1": {"Vzz_1e21_V_per_m2": -0.7, "asymmetry": 0.0, "Vzz_axis": "along c", "isotope": "115In", "quadrupole_coupling_size_MHz": 13.1, "highest_NQR_line_MHz": 2.19}, "In2": {"Vzz_1e21_V_per_m2": 1.72, "asymmetry": 0.0, "Vzz_axis": "along c", "isotope": "115In", "quadrupole_coupling_size_MHz": 32.0, "highest_NQR_line_MHz": 5.34}, "Te": {"Vzz_1e21_V_per_m2": -30.8, "asymmetry": 0.6}}}, "structure": {"cell": {"a": 6.28, "c": 12.486}, "sites": [["Mg", "2a", 0, 0, 0], ["In", "2b", 0, 0, 0.5], ["In", "2c", 0, 0.5, 0.25], ["Te", "8g", 0.2273, 0.273, 0.6359]], "relaxed_in": "r²SCAN+rVV10", "starting_structure": "a calculated one from the Materials Project"}, "ground_state": {"method": "r²SCAN+rVV10", "program": "dft", "energy_above_hull_meV_per_atom": 0, "magnetic_order": "none"}, "notes_on_the_results": {"notes": ["By Löwdin's projections, In1's p orbital along the axis of Vzz holds 0.57 electrons, and the two across it 0.60 each on average; In2's p orbital along the axis of Vzz holds 0.59 electrons, and the two across it 0.58 each on average. These counts move charge from anions to cations, so they compare only between sites with like neighbours, and to about 0.03 electron. In our tests an imbalance of under 0.2 electron followed the gradient poorly."]}, "run_times": {"this_property": ["r²SCAN+rVV10 single point with electric field gradients (7 atoms, 144 k-points): 22 s on 4 vCPUs (AMD EPYC).", "r²SCAN+rVV10 single point (7 atoms, 144 k-points): 29 s on 4 vCPUs (AMD EPYC).", "Together these used 3.4 vCPU-minutes."]}}